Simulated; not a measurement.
{"formula": "TmZnSn2", "space_group": "P4/nmm", "property": "surface energy and work function", "of": {"face": "(1 0 0)", "termination": "TmZnSn2, with TmZnSn2 at 2.15 Å beneath it as cut"}, "method": {"name": "r²SCAN on a slab", "program": "our DFT code", "known_error": "In our r²SCAN tests, work functions were 0.2 eV too low on average and up to 0.7 (37 faces of 16 crystals), and five elements' mean surface energies within 21% of measurement; compounds' are untested."}, "notes": ["The surface stress is rough: in our test on one face of a metal, it went from 0.8 to 1.9 N/m with the mesh and the thickness.", "The slab is bare and stoichiometric. A learned potential (PET-OMat) chose its cut and starting positions, from which r²SCAN relaxed it. A reconstruction may have been missed, and no other thickness was tried.", "The values leave out spin–orbit coupling.", "The remaining notes are on the crystal's structure and ground state.", "Tm is calculated as trivalent, with its 4f electrons held in the core, so their moment and levels are left out. Its PAW file is pslibrary's, regenerated with an added f projector that was set by agreement with VASP.", "r²SCAN puts grey tin, the reference for Sn, about 0.1 eV per atom too far below white tin, the metal (against the real difference in Mehl et al., arXiv:2010.07168). So a metal's formation energy can be about 0.1 eV too high for each Sn atom, as our fit to measured intermetallics also finds, with a wide scatter. That changes its energy above the hull only where elemental Sn is a competing phase.", "The ground state's values with spin–orbit coupling are our DFT code's without it, plus the changes that VASP finds in r²SCAN, since our DFT code can't add it with our PAW files that hold 4f electrons in the core."], "values": {"surface_energy_J_per_m2": 0.93, "work_function_eV": 4.0, "tensile_surface_stress_averaged_over_directions_N_per_m": 0.8, "outer_atoms_move_out_from_slab_middle_A": {"Tm": -0.07, "Zn": -0.32, "Sn": {"least": 0.07, "greatest": 0.18}}}, "structure": {"origin_choice": 2, "cell": {"a": 4.3, "c": 9.745}, "sites": [["Tm", "2c", 0.25, 0.25, 0.2496], ["Zn", "2a", 0.75, 0.25, 0], ["Sn", "2b", 0.75, 0.25, 0.5], ["Sn", "2c", 0.25, 0.25, 0.8179]], "relaxed_in": "r²SCAN", "starting_structure": "a calculated one from the Materials Project", "slab": {"atoms": 24, "thickness_A": 12.9, "surface_cell": {"a": 4.3, "b": 9.75, "gamma": 90.0}}}, "ground_state": {"method": "r²SCAN", "program": "our DFT code", "energy_above_hull_meV_per_atom": 33, "magnetic_order_without_4f_moments": "none"}, "notes_on_the_results": {"notes": ["The cut breaks 14.3 Tm–Sn (3.11 to 3.25 Å), 4.8 Sn–Sn (3.04 Å), 4.8 Tm–Zn (3.25 Å), 4.8 Zn–Sn (2.79 Å) and 4.8 Zn–Zn (3.04 Å) bonds per nm², for the two new faces together."]}, "run_times": {"this_property": ["The learned potential PET-OMat, first guess at the structure, which DFT may not use (8 atoms): 8 s on 4 vCPUs (AMD EPYC).", "The learned potential PET-OMat, screening and relaxations of candidate slabs, 3 runs (at most 112 atoms): from 26 s (1 face) to 3.6 min (12 faces) on 16 vCPUs (AMD EPYC), summing to 4.6 min.", "Our DFT code, r²SCAN relaxation in a fixed cell, 4 runs (cell with vacuum): from 20 s (16 atoms, 81 k-points, 5 steps) to 2.0 min (32 atoms, 45 k-points, 11 steps) on 16 vCPUs (Intel Xeon), summing to 4.5 min.", "Our DFT code, r²SCAN single point, 5 runs: from 25 s (32 atoms, 45 k-points, cell with vacuum) to 49 s (24 atoms, 78 k-points, cell with vacuum) on 16 vCPUs, summing to 3.1 min.", "Our DFT code, r²SCAN single point, 3 runs (8 atoms): from 36 s (1,183 k-points) to 2.9 min (1,170 k-points) on 4 vCPUs (Intel Xeon), summing to 4.5 min.", "Together these used 3.6 vCPU-hours.", "These runs were for 4 cuts of its faces together."]}}